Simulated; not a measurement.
{"step": "Cu(hfac)(cod)* → Cu(CF3C(O)CC(CF3)O)(cod)* + H*", "covered_by": "CH3*, 7 in the cell, or 3.8 a nm²", "abbreviations": {"cod": "1,5-cyclooctadiene, C8H12", "hfac": "hexafluoroacetylacetonate, C5HO2F6"}, "face": "θ-CuAl₂(001)", "about": "Part of a network of reactions for the thermal atomic layer deposition of CuAl2 on itself. The slab was cut from the crystal at rev-vdW-DF2's lattice (a = 6.044, c = 4.870 Å), and is 7.1 Å thick, with its lowest 55% of atoms held and Al outermost. In rev-vdW-DF2 it had the lowest surface energy of 29 endings of 9 low-index faces that aren't polar, each in its smallest cell, at chemical potentials midway between those of the film's equilibria with its two neighbouring solids. In rev-vdW-DF2's tests of this slab with Cl, CO and an adatom, a finer k-mesh than the energies' moved an energy of adsorption by up to 0.07 eV (5.8%), a wider cell (where the site was the same) by 0.02 eV (1.8%), and more held layers by 0.10 eV (8.0%), where the percentages are of those energies' mean size. The film is taken to be this form of the crystal, though it may grow in another, or be amorphous.", "method": "Plane-wave PAW DFT in our DFT code. rev-vdW-DF2 made the structures and vibrations, from starts that learned potentials proposed, and r²SCAN+rVV10, optB88-vdW and RPBE are single points on those structures. optB88-vdW is close kin to rev-vdW-DF2, so their agreement shows little. RPBE has no dispersion, so it binds large fragments too weakly, to the slab and to each other. A star marks what is adsorbed. Energies are electronic, with no zero-point energy unless they say so. PET-MAD ran with D3 dispersion. The slab is Al80Cu30, with its lowest 60 atoms held, in a cell of 1.83 nm² by 27.5 Å, with a dipole correction. Its k-mesh is 2×2 shifted for structures and 3×3 for energies, which are extrapolated from a Gaussian smearing of 0.2 eV. Each energy had a search for lower electronic states. rev-vdW-DF2's also tested for a magnet, and the other methods have spin only where it found one. In a bond or a structure the slab's atoms are marked (s) and the layer's (l), and z is from the slab's highest atom under the layer alone. Atoms count as bonded within 1.22 times the sum of their covalent radii plus 0.1 Å, and hollows of different stacking aren't told apart. Wavenumbers are with the slab held still, so by the reduced mass the stretch of a bond to one of its atoms is too low, by up to about half where that atom is much the lighter. The layer is held still too, so the stretch of a heavy atom's bond to one of its light atoms can be several times too low. The layer's copies are spectators, and whatever the equation names is added to them. Every structure has that same count, which stay whole on the slab but are arranged anew, and its energy is taken against the layer alone, as its own search arranged it, which needn't be the lowest way. What is added can squeeze the spectators into the rest of a small cell, which can cost more than on a wide face at this coverage. Only a metal atom that is added, bare or in a complex, may bond to spectators, and not if one of its ligands is their like. Any other bond to one counts as another species, and so as another step. Whether such a layer would form, or last at a process's temperature, isn't tested here. Each reactant and product is at its lowest found, in a cell of its own with the whole layer. But Cu(hfac)(cod)* was sought by landing the free molecule, so a lower form may lie behind a barrier. A path may pass through such a form, and the values still count from the given one.", "the_layer_alone_in_rev-vdW-DF2": {"copies_by_their_bonds": {"C to 1 Al": 7}, "it_rebuilds_the_face": "It moves atoms of the slab by up to about 0.9 Å."}, "search": "The learned potential PET-MAD began 18 scans and 40 guesses with the bonds half made, tried tops in 112 further arrangements of the spectators, and refined the lowest. A further search put DFT's top on the clean face among the spectators. DFT tried only the lowest few paths, and a lower one may exist. Moves between sites, of the spectators too, are taken to be faster than the step.", "known_errors": ["Against 15 barriers of small molecules on Ru, Rh, Ir and NiAl, derived from measurements (three are those of functionals that match molecular beams, one of them RPBE), the mean absolute error was 0.41 eV (46% of the mean size) in rev-vdW-DF2, 0.50 (55%) in r²SCAN+rVV10, 0.35 (39%) in optB88-vdW and 0.16 (18%) in RPBE. On average rev-vdW-DF2 put the 7 from the gas 0.56 eV (77%) too low, the 5 splittings on the surface 0.29 eV (31%) too low and the 3 recombinations 0.28 eV (22%) too high. In rev-vdW-DF2, 29 differences between them of over 0.2 eV (0.87 on average) were 58% off, and 86% had the right sign. So rev-vdW-DF2 missed our pass mark (0.2 eV and 25%, with differences under 50% off and 85% right in sign). RPBE met it. Trends between faces are barely tested. No measured case had a halogen, a precursor or a large ligand, or was on Mo or a silicide.", "In all 26 whole reactions that were checked against tabulated enthalpies (of metal halides, carbonyls and RuO₄), all four methods put the way from the gaseous precursor to the film too far uphill, by a mean 1.6 to 1.9 eV a molecule (47% to 57% of the mean size). Their spread doesn't show this error, and how it's shared among the steps is unknown.", "That check is of clean faces. Among spectators only two values were checked, water's binding among O on Ru and CO's barrier to burning among O on Rh (with 0.44 of a layer, against the measured 0.5), and the mean absolute error was 0.18 eV (20% of the mean size) in rev-vdW-DF2, 0.33 (37%) in r²SCAN+rVV10, 0.18 (21%) in optB88-vdW and 0.27 (30%) in RPBE. These are too few for a pass.", "A lower arrangement may exist. A fragment that is no step's reactant has seldom had such a start.", "It found one for 1 of the 2 that had none.", "In 14 random cases with no spin in the narrower cells, VASP's r²SCAN+rVV10 gave the saddles' heights over their two ends within 0.008 eV of this program's on average (1.0% of their mean size), and 0.04 eV at worst."], "outcome": "The top is a saddle that was converged on DFT's forces, with a negative curvature along its mode. DFT relaxations from its two sides gave the structures before and after it. Those could stop at 0.05 eV/Å, so either may be a shelf and no true minimum.", "top_above_the_reactants_eV": {"covered": {"rev-vdW-DF2": 2.51, "r²SCAN+rVV10": 2.59, "optB88-vdW": 2.64, "RPBE": 2.31, "range": "0.33 eV, 13% of their mean size (0.13 eV without RPBE)"}}, "top_above_the_free_molecule_eV": {"covered": {"rev-vdW-DF2": -0.84, "r²SCAN+rVV10": -1.12, "optB88-vdW": -1.18, "RPBE": 2.03, "range": "3.21 eV, 248% of their mean size (0.34 eV without RPBE)", "signs": "differ, but only by RPBE's"}, "clean": {"r²SCAN+rVV10": -1.19, "optB88-vdW": -1.39, "RPBE": 1.21}}, "rise_of_the_top_from_the_clean_face_eV": {"r²SCAN+rVV10": 0.07, "optB88-vdW": 0.21, "RPBE": 0.82, "signs": "agree"}, "entrance": "PET-MAD pressed the molecule through the layer onto the slab and lifted it off in several ways, and DFT relaxed only the highest point of the lowest one or two, with the height of its centre held and springs that keep its bonds from stretching far, which can raise it. A point whose layer then moved by over 0.8 Å is passed over, so the easiest way in may be lower. It lay 3.3 Å from the slab, and at -0.58 eV against the free molecule in rev-vdW-DF2. So no clear barrier over the gas was seen, but the potential may hide one further in. The layer moved by up to 0.5 Å in that relaxation, so a point further in may lie higher.", "rates": {"about": "By transition-state theory, at kT/h over the highest in free energy of the top and the two sides, with no tunnelling, diffusion or count of equivalent paths. Where two fragments meet, a constant is per site, and is to be multiplied by both coverages. The adsorbate's atoms vibrate harmonically on a rigid slab, with imaginary modes and those under 50 cm⁻¹ raised to that, which understates the entropy of what is loosely bound. They leave out the layer's own vibrations and the entropy of its arrangements. The products apart have no energy here, so no rise to them is counted.", "°C": [200, 300, 400], "forward": {"rev-vdW-DF2_zero_point_change_to_the_top_eV": -0.24, "rev-vdW-DF2_prefactor_over_the_top_at_300_°C_per_s": "2.5e+13", "log10_rate_constant_per_s": {"rev-vdW-DF2": [-11.0, -6.6, -3.6], "r²SCAN+rVV10": [-11.8, -7.3, -4.1], "optB88-vdW": [-12.3, -7.7, -4.5], "RPBE": [-8.8, -4.8, -2.0], "range": [3.5, 2.9, 2.5], "range_without_RPBE": [1.3, 1.1, 0.9]}}, "from_the_gas": {"about": "Of an ideal gas that is trapped at every collision, and then either leaves or takes this step, on 15 sites a nm². It assumes a free way to where the path begins, which may be a ready hole in the layer, so the real chance may be orders of magnitude lower.", "collisions_per_site_and_s_at_10_Pa": [4100.0, 3800.0, 3500.0], "log10_chance_per_collision_if_the_way_in_is_free": {"rev-vdW-DF2": [0.0, 0.0, 0.0], "r²SCAN+rVV10": [0.0, 0.0, 0.0], "optB88-vdW": [0.0, 0.0, 0.0], "RPBE": [-25.7, -22.2, -19.7], "range": [25.7, 22.2, 19.7], "range_without_RPBE": [0.0, 0.0, 0.0]}}}, "in_rev-vdW-DF2": {"apart": {"Cu(hfac)(cod)*": "Cu to 2 Al; O to 1 Al (×2); C to 1 Al"}, "along_the_path": {"before": {"eV_against_the_top_on_the_structures_mesh": -2.31, "parting_C24–H25_Å": 1.09, "bonded": "Cu to 2 Al; O to 1 Al (×2); C to 1 Al"}, "top": {"eV_against_the_top_on_the_structures_mesh": 0.0, "parting_C24–H25_Å": 1.77, "bonded": "Cu to 3 Al; O to 1 Al (×2); C to 1 Al (×3); H to 2 Al"}, "after": {"eV_against_the_top_on_the_structures_mesh": -0.32, "parting_C24–H25_Å": 2.67, "bonded": "Cu to 3 Al; O to 1 Al (×2); C to 1 Al (×3); H to 2 Al"}}, "at_the_top": {"bonds_to_the_slab_Å": {"Cu1–Al(s)": [2.47, 2.5, 2.94], "O22–Al(s)": [1.81], "C23–Al(s)": [2.15], "C24–Al(s)": [2.5], "H25–Al(s)": [1.9, 2.0], "C26–Al(s)": [2.36], "O27–Al(s)": [1.82]}, "own_bonds_Å": {"Cu1–C2": 2.11, "Cu1–C4": 2.14, "C2–C4": 1.38, "C4–C6": 1.52, "C6–C9": 1.54, "C9–C12": 1.5, "C12–C14": 1.34, "C14–C16": 1.51, "C2–C19": 1.5, "C16–C19": 1.55, "Cu1–O22": 2.18, "O22–C23": 1.45, "C23–C24": 1.44, "C24–C26": 1.38, "Cu1–O27": 2.22, "C26–O27": 1.41, "C26–C28": 1.52, "C28–F29": 1.36, "C28–F30": 1.35, "C28–F31": 1.38, "C23–C32": 1.52, "C32–F33": 1.35, "C32–F34": 1.36, "C32–F35": 1.37}, "bader_charge_e": -3.57, "bader_charges_e": {"Cu1": -0.04, "C2": -0.1, "C4": -0.1, "C6": 0.04, "C9": 0.05, "C12": -0.04, "C14": -0.04, "C16": 0.05, "C19": 0.06, "O22": -1.26, "C23": 0.02, "C24": -0.18, "C26": 0.2, "O27": -1.28, "C28": 1.7, "F29": -0.62, "F30": -0.65, "F31": -0.66, "C32": 1.7, "F33": -0.65, "F34": -0.62, "F35": -0.65}, "work_function_eV": {"the_layer_alone": 4.44, "with_it": 4.51}, "wavenumbers_cm-1": "1021i 39 42 46 52 57 59 67 70 76 81 83 89 99 116 148 156 164 175 189 195 224 236 260 277 323 329 332 336 368 384 392 427 445 471 481 500 507 517 549 569 591 606 632 666 680 707 727 742 752 764 798 810 816 844 864 889 902 944 950 964 981 990 995 1001 1022 1043 1057 1069 1078 1080 1097 1140 1163 1174 1184 1206 1215 1251 1260 1297 1307 1322 1339 1382 1388 1403 1405 1419 1436 1473 1537 1661 2894 2911 2933 2942 2948 2974 2997 3010 3030 3045 3047 3053", "to_the_nearest_spectators_Å": ["H5–H(l) 2.32", "O27–H(l) 2.42", "F31–H(l) 2.50"], "structure_Å": "Cu1 0.00 0.00 1.62; C2 0.07 -0.48 3.68; H3 -0.92 -0.96 3.73; C4 1.06 -1.19 3.04; H5 0.78 -2.18 2.66; C6 2.56 -0.96 3.09; H7 3.04 -1.96 2.98; H8 2.91 -0.39 2.21; C9 3.12 -0.29 4.36; H10 4.22 -0.36 4.31; H11 2.89 0.78 4.36; C12 2.65 -0.94 5.63; H13 3.30 -1.73 6.03; C14 1.53 -0.67 6.32; H15 1.37 -1.25 7.24; C16 0.45 0.32 6.03; H17 -0.50 -0.09 6.40; H18 0.61 1.24 6.62; C19 0.24 0.73 4.55; H20 -0.67 1.34 4.49; H21 1.06 1.37 4.20; O22 -2.09 0.59 1.40; C23 -2.74 1.88 1.58; C24 -1.98 3.07 1.83; H25 -2.77 4.36 0.91; C26 -0.60 3.21 1.78; O27 0.34 2.20 1.53; C28 0.01 4.29 2.66; F29 0.21 3.84 3.93; F30 -0.75 5.40 2.74; F31 1.26 4.70 2.23; C32 -3.81 1.68 2.64; F33 -4.62 2.76 2.77; F34 -3.27 1.43 3.87; F35 -4.62 0.61 2.39; Al(s) 0.77 2.13 -0.24; Al(s) -1.64 0.02 -0.26; Al(s) 1.00 -0.88 -0.46; Al(s) -3.66 2.19 -0.35; Al(s) -1.25 4.29 -0.21; Al(s) -3.86 5.22 -0.53; H(l) -0.02 -4.34 2.32; H(l) 2.63 2.21 2.31; H(l) 2.72 6.69 1.86"}}, "notes": ["The two faces' tops are bound in unlike ways, so their difference includes a change of path."], "doubts": ["Some of these results are doubtful; see the notes after them."], "notes_on_the_results": {"doubts": ["Cu(hfac)(cod)*, with the layer, moves an atom of the slab by about 0.89 Å, so it doesn't simply lie on the face as that was cut.", "Cu(hfac)(cod)* is 0.20 eV higher in rev-vdW-DF2 in the lowest pose found with no bond past the usual limit.", "In rev-vdW-DF2 1 of 5 starts of Cu(hfac)(cod)* didn't stay as they were. The lowest of those became Cu(cod)* + hfac*, 0.10 eV below the given state, which may be short-lived.", "On PET-MAD 16 of 112 starts of Cu(hfac)(cod)* broke up, so it may split where it reaches the slab, as most of those starts put it in a ready hole in the layer. Its state is only the lowest that stayed whole.", "The top, with the layer, moves an atom of the slab by about 1.03 Å, so it doesn't simply lie on the face as that was cut."]}, "run_times": ["a search for a fragment's layers with the learned potential PET-MAD (210 atoms): 7,570 s on 16 vCPUs (AMD EPYC).", "anneals by molecular dynamics, and relaxations with a learned potential, and not DFT (138 atoms): 51 s on one shared H100.", "relaxations with a learned potential, and not DFT (138 atoms): 1 s on one shared H100.", "rev-vdW-DF2 relaxation of a slab in our DFT code, 5 runs (138 atoms): 138 to 313 s each on 16 vCPUs (AMD EPYC).", "rev-vdW-DF2 single point on a slab in our DFT code, with a search for lower electronic states, 4 runs (138 to 173 atoms): 78 to 311 s each on 16 vCPUs (AMD EPYC, Intel Xeon).", "a search for a fragment's poses with the learned potential PET-MAD (145 atoms): 3,083 s on 16 vCPUs (AMD EPYC).", "a search for a step's saddles with the learned potential PET-MAD, 3 runs (145 to 173 atoms): 2,444 to 4,766 s each on 16 vCPUs (AMD EPYC, Intel Xeon).", "a search for a fragment's poses among spectators with the learned potential PET-MAD (173 atoms): 4,825 s on 16 vCPUs (Intel Xeon).", "rev-vdW-DF2 search for a saddle and its ends in our DFT code, with the learned potential PET-MAD choosing the steps, 3 runs (173 atoms): 1,070 to 2,282 s each on 16 vCPUs (AMD EPYC).", "r²SCAN+rVV10 single point on a slab in our DFT code, with a search for lower electronic states, 2 runs (138 to 173 atoms): 435 to 634 s each on 16 vCPUs (Intel Xeon).", "optB88-vdW single point on a slab in our DFT code, with a search for lower electronic states, 2 runs (138 to 173 atoms): 90 to 303 s each on 16 vCPUs (AMD EPYC, Intel Xeon).", "RPBE single point on a slab in our DFT code, with a search for lower electronic states, 2 runs (138 to 173 atoms): 76 to 136 s each on 16 vCPUs (AMD EPYC, Intel Xeon).", "rev-vdW-DF2 force constants of an adsorbate by finite differences in our DFT code, 6 runs (173 atoms): 927 to 2,503 s each on 16 vCPUs (AMD EPYC, Intel Xeon)."]}